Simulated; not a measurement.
{"material": "amorphous Si₀.₉Hf₀.₁O₂ on GaP", "family": "amorphous insulators on silicon, germanium and other cubic channels", "design": {"channel": "GaP", "host": "Si", "guest": "Hf", "share": 0.1, "nitrogen": 0}, "what": "one periodic stack of amorphous Si₀.₉Hf₀.₁O₂ and GaP(001), with two interfaces", "formula": "Ga48Hf4O100P40Si40", "method": "A stack is periodic, with two abrupt interfaces on GaP(001), and has no native oxide, interlayer, hydrogen or fixed charge. Both of the channel's faces end in Ga. The insulator has just enough extra anions to take the electrons of the faces' cut bonds. The insulator was melted and quenched between the faces by the learned potential PET-MAD, with every mass set to 25 u, under restraints that keep the channel whole, its back bonds free of anions, the anions apart and the film unpolarised. Then r²SCAN relaxed it for up to about eight steps at one k-point, with the channel's inner planes held, and lined up the two sides by the potentials at their atoms. The insulator's edges are medians over 6 cells of the glass alone, which PET-MAD quenched and r²SCAN relaxed. They are from PBE0 with 1/ε∞ of exact exchange, in one snapshot of PET-MAD's zero-point and 300 K vibrations. The channel's edges are HSE06's at r²SCAN's lattice, with the valence edge raised as spin–orbit coupling raises r²SCAN's. The code is our DFT code, but for the channel's lattice and spin–orbit shift and the glass's ε∞, which are VASP's.", "check_against_measurements": {"summary": "This method failed its check, against internal photoemission from one group on 12 channels and photoemission from seven groups on silicon. Between channels, a change in the insulator's conduction edge over the channel's valence edge was 0.68 eV off (root mean square), where 0.5 was allowed and predicting no change gives 0.70. A change of insulator was 0.69 eV off for electrons, against 0.64, and 0.87 for holes, against 0.92. Without silica, both were about twice as far off as predicting no change. Against internal photoemission, the conduction edges of insulators other than silica lay 0.5 eV too low on silicon, on average, and 0.5 eV too high on germanium. Barriers for holes were 0.7 eV too high on average, and Al₂O₃'s and HfO₂'s on silicon 0.9 to 2.3 eV too high. Nine of the alloy channels weren't compared, SiGe among them. The channel's gap, which the barrier for electrons subtracts, is unchecked, as are the density, the permittivity and the bonds.", "properties": {}}, "caveats": ["The potential feels no long-range field, and it sets where the ions near the interface end up, and so the interface's dipole. Melting eight pairs again in r²SCAN moved their mean barriers by up to 0.7 eV, and the standard errors leave that out.", "A stack has a gap if r²SCAN gives it over 0.3 eV at its one k-point. The others are averaged in, and the mean is unsound if they are the majority.", "By our own rule, a cell is partly crystallised if its cations' strongest Bragg peak is over half a perfect crystal's. Glassy ones have 0.15 to 0.4 of it, and some lie between.", "The hybrid's gaps of these glasses can miss those of real films by about 2 eV either way. Silica's is 9.9 eV against a measured 8.9 (Afanas'ev and Stesmans, 2000)."], "this_stack": {"electron_barrier_ev": 2.087, "hole_barrier_ev": 4.808, "r2scan_gap_at_one_k_point_ev": 1.987}, "mean_of_all_stacks": {"electron_barrier_ev": 2.762, "hole_barrier_ev": 4.133, "percent_with_a_gap": 100.0}, "partly_crystallised": false, "strongest_bragg_peak_of_the_cations": 0.193, "mean_atom_of_the_channel_faces": {"bonds_to_insulator_anions": 2.0, "bonds_to_insulator_cations": 0.125, "bonds_along_the_face": 0.0, "share_with_under_four_bonds": 0.0}, "largest_force_left_ev_angstrom": 0.064, "quench_ps": 13.8, "structure_from_learned_potential": {"lattice_angstrom": [[10.9, 0.0, 0.0], [0.0, 10.9, 0.0], [0.0, 0.0, 32.656]], "sites_fractional": [["Ga", 0.9951, 0.9804, 0.4131], ["Ga", 0.2955, 0.2859, 0.4174], ["Ga", 0.0201, 0.4679, 0.4241], ["Ga", 0.2772, 0.7555, 0.4195], ["Ga", 0.4869, 0.9835, 0.4174], ["Ga", 0.756, 0.2858, 0.4389], ["Ga", 0.505, 0.4862, 0.4113], ["Ga", 0.7335, 0.7346, 0.4164], ["P", 0.1356, 0.3714, 0.3742], ["P", 0.3773, 0.1248, 0.3754], ["P", 0.1398, 0.8726, 0.3749], ["P", 0.3733, 0.621, 0.3736], ["P", 0.643, 0.3637, 0.377], ["P", 0.8731, 0.1313, 0.3832], ["P", 0.6313, 0.8807, 0.3742], ["P", 0.8844, 0.6153, 0.3834], ["Ga", 0.0007, 0.2462, 0.3364], ["Ga", 0.2527, 0.005, 0.3327], ["Ga", 0.0014, 0.7464, 0.3362], ["Ga", 0.2469, 0.502, 0.3327], ["Ga", 0.5064, 0.2481, 0.335], ["Ga", 0.7571, 0.0087, 0.3351], ["Ga", 0.5004, 0.7523, 0.334], ["Ga", 0.7552, 0.4999, 0.336], ["P", 0.125, 0.125, 0.2921], ["P", 0.375, 0.375, 0.2921], ["P", 0.125, 0.625, 0.2921], ["P", 0.375, 0.875, 0.2921], ["P", 0.625, 0.125, 0.2921], ["P", 0.875, 0.375, 0.2921], ["P", 0.625, 0.625, 0.2921], ["P", 0.875, 0.875, 0.2921], ["Ga", 0.0, 0.0, 0.2503], ["Ga", 0.25, 0.25, 0.2503], ["Ga", 0.0, 0.5, 0.2503], ["Ga", 0.25, 0.75, 0.2503], ["Ga", 0.5, 0.0, 0.2503], ["Ga", 0.75, 0.25, 0.2503], ["Ga", 0.5, 0.5, 0.2503], ["Ga", 0.75, 0.75, 0.2503], ["P", 0.125, 0.375, 0.2086], ["P", 0.375, 0.125, 0.2086], ["P", 0.125, 0.875, 0.2086], ["P", 0.375, 0.625, 0.2086], ["P", 0.625, 0.375, 0.2086], ["P", 0.875, 0.125, 0.2086], ["P", 0.625, 0.875, 0.2086], ["P", 0.875, 0.625, 0.2086], ["Ga", 0.0, 0.25, 0.1669], ["Ga", 0.25, 0.0, 0.1669], ["Ga", 0.0, 0.75, 0.1669], ["Ga", 0.25, 0.5, 0.1669], ["Ga", 0.5, 0.25, 0.1669], ["Ga", 0.75, 0.0, 0.1669], ["Ga", 0.5, 0.75, 0.1669], ["Ga", 0.75, 0.5, 0.1669], ["P", 0.125, 0.125, 0.1252], ["P", 0.375, 0.375, 0.1252], ["P", 0.125, 0.625, 0.1252], ["P", 0.375, 0.875, 0.1252], ["P", 0.625, 0.125, 0.1252], ["P", 0.875, 0.375, 0.1252], ["P", 0.625, 0.625, 0.1252], ["P", 0.875, 0.875, 0.1252], ["Ga", 0.0019, 0.0029, 0.0865], ["Ga", 0.2557, 0.2512, 0.0813], ["Ga", 0.005, 0.4893, 0.0834], ["Ga", 0.2511, 0.7477, 0.0865], ["Ga", 0.5038, 1.0, 0.0852], ["Ga", 0.7492, 0.2532, 0.079], ["Ga", 0.5004, 0.4968, 0.0805], ["Ga", 0.7554, 0.7423, 0.0872], ["P", 0.1322, 0.3776, 0.0373], ["P", 0.3956, 0.1306, 0.0417], ["P", 0.1324, 0.8805, 0.0474], ["P", 0.3656, 0.6295, 0.0426], ["P", 0.6257, 0.3844, 0.0327], ["P", 0.8901, 0.1213, 0.0418], ["P", 0.6295, 0.8676, 0.0493], ["P", 0.8722, 0.6147, 0.0458], ["Ga", 0.0229, 0.2314, 0.9972], ["Ga", 0.2688, 0.9974, 0.0087], ["Ga", 0.0004, 0.7506, 0.0147], ["Ga", 0.2299, 0.5378, 0.9963], ["Ga", 0.4978, 0.2604, 0.9891], ["Ga", 0.7775, 0.9651, 0.0111], ["Ga", 0.4942, 0.762, 0.0072], ["Ga", 0.7127, 0.5625, 0.9957], ["O", 0.6773, 0.5563, 0.679], ["O", 0.3936, 0.8856, 0.978], ["O", 0.5783, 0.2266, 0.941], ["Si", 0.7935, 0.9526, 0.8825], ["Si", 0.7093, 0.4058, 0.5182], ["O", 0.9986, 0.6595, 0.5222], ["O", 0.6714, 0.5351, 0.5404], ["O", 0.4481, 0.5535, 0.5706], ["O", 0.7014, 0.9416, 0.605], ["Si", 0.4149, 0.0605, 0.51], ["O", 0.9338, 0.3429, 0.4559], ["O", 0.6987, 0.4203, 0.4693], ["O", 0.0179, 0.6342, 0.6754], ["O", 0.6751, 0.059, 0.9827], ["O", 0.4834, 0.6761, 0.8084], ["O", 0.2245, 0.5716, 0.5392], ["O", 0.5351, 0.6896, 0.7233], ["Si", 0.4139, 0.931, 0.9289], ["Si", 0.134, 0.1784, 0.7828], ["O", 0.4574, 0.9103, 0.6196], ["Si", 0.0667, 0.9958, 0.853], ["Si", 0.6959, 0.211, 0.7859], ["O", 0.5739, 0.2872, 0.7941], ["O", 0.3805, 0.4244, 0.8192], ["O", 0.0938, 0.9332, 0.7343], ["O", 0.9574, 0.4405, 0.7217], ["Si", 0.5443, 0.7373, 0.4624], ["O", 0.8742, 0.8372, 0.9835], ["O", 0.1137, 0.5528, 0.4606], ["Si", 0.2744, 0.3511, 0.9328], ["Si", 0.3084, 0.5615, 0.671], ["Si", 0.1153, 0.7452, 0.9318], ["O", 0.3696, 0.9302, 0.529], ["O", 0.1513, 0.8876, 0.9385], ["O", 0.8804, 0.8624, 0.5585], ["Si", 0.6412, 0.0943, 0.9367], ["Si", 0.7222, 0.8875, 0.7312], ["O", 0.472, 0.9376, 0.8243], ["O", 0.8476, 0.9556, 0.7502], ["O", 0.4442, 0.0694, 0.4623], ["O", 0.7742, 0.7633, 0.71], ["O", 0.3329, 0.7082, 0.6759], ["O", 0.7774, 0.0897, 0.5474], ["Si", 0.9865, 0.9351, 0.7669], ["Si", 0.1761, 0.1601, 0.4942], ["Si", 0.1164, 0.8856, 0.4835], ["O", 0.9965, 0.819, 0.7961], ["Si", 0.0951, 0.5643, 0.8738], ["O", 0.1679, 0.4526, 0.8534], ["O", 0.0173, 0.5097, 0.9121], ["O", 0.8455, 0.3521, 0.5303], ["O", 0.095, 0.0876, 0.8916], ["Hf", 0.554, 0.4589, 0.8093], ["O", 0.3857, 0.8213, 0.8976], ["O", 0.7606, 0.8367, 0.912], ["Si", 0.9701, 0.3222, 0.5055], ["Si", 0.7238, 0.6939, 0.6686], ["O", 0.5888, 0.6272, 0.4309], ["O", 0.1358, 0.0932, 0.9762], ["O", 0.6755, 0.8069, 0.4652], ["Si", 0.8212, 0.9867, 0.5788], ["O", 0.4037, 0.8465, 0.7523], ["O", 0.4362, 0.4948, 0.6875], ["O", 0.4947, 0.675, 0.5037], ["O", 0.7871, 0.2667, 0.7498], ["O", 0.5981, 0.4894, 0.7522], ["O", 0.9331, 0.9464, 0.8654], ["O", 0.8082, 0.6139, 0.9525], ["O", 0.296, 0.7341, 0.5895], ["Si", 0.0002, 0.7759, 0.5526], ["Si", 0.559, 0.5442, 0.7091], ["O", 0.2166, 0.1265, 0.7461], ["O", 0.1821, 0.6734, 0.8945], ["O", 0.7139, 0.1592, 0.4737], ["O", 0.3162, 0.0459, 0.9263], ["O", 0.0457, 0.0539, 0.8033], ["Si", 0.9915, 0.3643, 0.9203], ["O", 0.3, 0.1539, 0.5232], ["O", 0.0627, 0.4218, 0.5238], ["Si", 0.6085, 0.9575, 0.8089], ["O", 0.2734, 0.4953, 0.9449], ["O", 0.2748, 0.5242, 0.6239], ["O", 0.0407, 0.1913, 0.5147], ["O", 0.1708, 0.0218, 0.4747], ["O", 0.6278, 0.2934, 0.5363], ["O", 0.9245, 0.3189, 0.9618], ["O", 0.8938, 0.4147, 0.8024], ["Si", 0.5548, 0.6251, 0.546], ["O", 0.3012, 0.9753, 0.689], ["O", 0.1992, 0.508, 0.7012], ["O", 0.5826, 0.6526, 0.9798], ["Si", 0.2758, 0.3557, 0.844], ["Si", 0.9747, 0.7313, 0.6415], ["Hf", 0.2999, 0.9046, 0.5825], ["Si", 0.0788, 0.6919, 0.7984], ["O", 0.2216, 0.7086, 0.808], ["O", 0.9994, 0.8697, 0.6573], ["O", 0.1902, 0.9191, 0.8481], ["O", 0.7078, 0.9388, 0.8435], ["O", 0.9745, 0.7491, 0.9184], ["O", 0.9203, 0.0466, 0.6109], ["O", 0.1297, 0.3054, 0.9286], ["O", 0.9825, 0.8931, 0.4608], ["Si", 0.1799, 0.0317, 0.7088], ["Si", 0.3064, 0.5898, 0.5797], ["O", 0.6106, 0.9418, 0.7058], ["O", 0.6416, 0.8381, 0.7754], ["O", 0.8293, 0.7021, 0.6349], ["O", 0.0851, 0.0863, 0.6748], ["O", 0.1217, 0.6774, 0.9775], ["Si", 0.0599, 0.5486, 0.7131], ["Si", 0.9117, 0.3491, 0.758], ["O", 0.015, 0.625, 0.8377], ["O", 0.1079, 0.867, 0.5342], ["O", 0.5455, 0.9896, 0.9201], ["O", 0.0265, 0.2564, 0.7638], ["O", 0.7797, 0.217, 0.8275], ["Si", 0.5903, 0.8463, 0.6075], ["Hf", 0.4368, 0.8541, 0.6892], ["Si", 0.1688, 0.0356, 0.9309], ["O", 0.6471, 0.0708, 0.7802], ["O", 0.6986, 0.4416, 0.8478], ["Si", 0.0398, 0.0005, 0.636], ["O", 0.4359, 0.8223, 0.4406], ["O", 0.9104, 0.3283, 0.8804], ["O", 0.0595, 0.6239, 0.7555], ["O", 0.6024, 0.7655, 0.6505], ["Si", 0.8197, 0.3559, 0.842], ["O", 0.5924, 0.7493, 0.5709], ["Si", 0.5068, 0.7531, 0.7674], ["Si", 0.8433, 0.7506, 0.9409], ["O", 0.1883, 0.2562, 0.4582], ["O", 0.0385, 0.7201, 0.5972], ["Si", 0.6677, 0.156, 0.521], ["O", 0.3411, 0.286, 0.9708], ["Hf", 0.3392, 0.8146, 0.8389], ["O", 0.5446, 0.0801, 0.5334], ["O", 0.4022, 0.3918, 0.4398], ["O", 0.2115, 0.2382, 0.8195], ["Si", 0.1045, 0.5565, 0.5098], ["O", 0.3318, 0.3158, 0.8882], ["O", 0.7623, 0.0776, 0.9074], ["O", 0.1581, 0.9869, 0.6072], ["O", 0.2047, 0.7779, 0.4684]]}, "structure_after_r2scan": {"lattice_angstrom": [[10.9, 0.0, 0.0], [0.0, 10.9, 0.0], [0.0, 0.0, 32.656]], "sites_fractional": [["Ga", 0.9935, 0.9816, 0.4131], ["Ga", 0.2868, 0.2837, 0.4156], ["Ga", 0.0068, 0.4703, 0.4213], ["Ga", 0.2704, 0.7568, 0.418], ["Ga", 0.4811, 0.9819, 0.4157], ["Ga", 0.7373, 0.2898, 0.4369], ["Ga", 0.4985, 0.4853, 0.4108], ["Ga", 0.7309, 0.7374, 0.4163], ["P", 0.1295, 0.3718, 0.3733], ["P", 0.3756, 0.126, 0.3741], ["P", 0.1378, 0.8752, 0.3739], ["P", 0.368, 0.6197, 0.3733], ["P", 0.6378, 0.3658, 0.3755], ["P", 0.8696, 0.1307, 0.3832], ["P", 0.6292, 0.8809, 0.3737], ["P", 0.8797, 0.6175, 0.3824], ["Ga", 0.9974, 0.2435, 0.3361], ["Ga", 0.2526, 0.0049, 0.332], ["Ga", 0.001, 0.747, 0.3359], ["Ga", 0.2447, 0.4997, 0.3322], ["Ga", 0.5043, 0.248, 0.334], ["Ga", 0.757, 0.0081, 0.335], ["Ga", 0.4981, 0.7502, 0.3342], ["Ga", 0.7542, 0.501, 0.3353], ["P", 0.125, 0.125, 0.2921], ["P", 0.375, 0.375, 0.2921], ["P", 0.125, 0.625, 0.2921], ["P", 0.375, 0.875, 0.2921], ["P", 0.625, 0.125, 0.2921], ["P", 0.875, 0.375, 0.2921], ["P", 0.625, 0.625, 0.2921], ["P", 0.875, 0.875, 0.2921], ["Ga", 0.0, 0.0, 0.2503], ["Ga", 0.25, 0.25, 0.2503], ["Ga", 0.0, 0.5, 0.2503], ["Ga", 0.25, 0.75, 0.2503], ["Ga", 0.5, 0.0, 0.2503], ["Ga", 0.75, 0.25, 0.2503], ["Ga", 0.5, 0.5, 0.2503], ["Ga", 0.75, 0.75, 0.2503], ["P", 0.125, 0.375, 0.2086], ["P", 0.375, 0.125, 0.2086], ["P", 0.125, 0.875, 0.2086], ["P", 0.375, 0.625, 0.2086], ["P", 0.625, 0.375, 0.2086], ["P", 0.875, 0.125, 0.2086], ["P", 0.625, 0.875, 0.2086], ["P", 0.875, 0.625, 0.2086], ["Ga", 0.0, 0.25, 0.1669], ["Ga", 0.25, 0.0, 0.1669], ["Ga", 0.0, 0.75, 0.1669], ["Ga", 0.25, 0.5, 0.1669], ["Ga", 0.5, 0.25, 0.1669], ["Ga", 0.75, 0.0, 0.1669], ["Ga", 0.5, 0.75, 0.1669], ["Ga", 0.75, 0.5, 0.1669], ["P", 0.125, 0.125, 0.1252], ["P", 0.375, 0.375, 0.1252], ["P", 0.125, 0.625, 0.1252], ["P", 0.375, 0.875, 0.1252], ["P", 0.625, 0.125, 0.1252], ["P", 0.875, 0.375, 0.1252], ["P", 0.625, 0.625, 0.1252], ["P", 0.875, 0.875, 0.1252], ["Ga", 0.9992, 0.0045, 0.0861], ["Ga", 0.2522, 0.2534, 0.0811], ["Ga", 0.0009, 0.4928, 0.0829], ["Ga", 0.2483, 0.7496, 0.0858], ["Ga", 0.5003, 0.003, 0.0847], ["Ga", 0.7455, 0.2552, 0.079], ["Ga", 0.4973, 0.4991, 0.08], ["Ga", 0.7516, 0.7452, 0.0865], ["P", 0.1254, 0.3773, 0.0356], ["P", 0.3881, 0.1311, 0.04], ["P", 0.1256, 0.8793, 0.0458], ["P", 0.3584, 0.6289, 0.0404], ["P", 0.618, 0.3853, 0.0307], ["P", 0.8824, 0.1204, 0.041], ["P", 0.622, 0.8678, 0.0476], ["P", 0.8644, 0.6141, 0.0442], ["Ga", 0.0118, 0.2311, 0.9962], ["Ga", 0.2583, 0.9983, 0.0069], ["Ga", 0.9931, 0.7492, 0.0127], ["Ga", 0.2218, 0.5348, 0.9935], ["Ga", 0.4853, 0.2596, 0.9872], ["Ga", 0.7697, 0.965, 0.0092], ["Ga", 0.4853, 0.7631, 0.0048], ["Ga", 0.7022, 0.5628, 0.9936], ["O", 0.6481, 0.5554, 0.6755], ["O", 0.3799, 0.8893, 0.9753], ["O", 0.5665, 0.2273, 0.9389], ["Si", 0.7693, 0.9474, 0.8797], ["Si", 0.6875, 0.4047, 0.5172], ["O", 0.9763, 0.6574, 0.519], ["O", 0.6499, 0.5323, 0.5404], ["O", 0.4247, 0.5554, 0.5684], ["O", 0.6753, 0.9409, 0.6015], ["Si", 0.3893, 0.051, 0.507], ["O", 0.914, 0.3475, 0.4531], ["O", 0.6762, 0.4208, 0.4685], ["O", 0.9894, 0.6324, 0.6729], ["O", 0.6713, 0.0559, 0.9783], ["O", 0.4573, 0.6707, 0.8055], ["O", 0.2034, 0.5721, 0.5369], ["O", 0.5077, 0.6859, 0.7209], ["Si", 0.3972, 0.9315, 0.9263], ["Si", 0.1112, 0.1737, 0.7802], ["O", 0.431, 0.9113, 0.6157], ["Si", 0.0416, 0.9917, 0.8507], ["Si", 0.6757, 0.2057, 0.7839], ["O", 0.5545, 0.2838, 0.7906], ["O", 0.3582, 0.416, 0.8127], ["O", 0.0652, 0.9317, 0.7306], ["O", 0.9319, 0.4342, 0.718], ["Si", 0.5372, 0.7337, 0.4603], ["O", 0.8672, 0.8364, 0.9811], ["O", 0.0993, 0.5539, 0.4584], ["Si", 0.2619, 0.3479, 0.9292], ["Si", 0.2824, 0.5589, 0.6684], ["Si", 0.1011, 0.7423, 0.9288], ["O", 0.3502, 0.9196, 0.5263], ["O", 0.137, 0.8844, 0.9355], ["O", 0.8562, 0.8605, 0.5552], ["Si", 0.6268, 0.0943, 0.9339], ["Si", 0.6945, 0.8851, 0.7291], ["O", 0.4427, 0.9297, 0.8205], ["O", 0.8212, 0.9509, 0.7479], ["O", 0.4119, 0.0602, 0.4591], ["O", 0.7457, 0.7621, 0.7067], ["O", 0.3072, 0.7052, 0.6729], ["O", 0.7525, 0.0845, 0.5427], ["Si", 0.9609, 0.9312, 0.7643], ["Si", 0.1491, 0.1538, 0.4899], ["Si", 0.0926, 0.8748, 0.48], ["O", 0.9724, 0.8127, 0.7919], ["Si", 0.0781, 0.5617, 0.8706], ["O", 0.1509, 0.4525, 0.8484], ["O", 0.0047, 0.5063, 0.9094], ["O", 0.8252, 0.3523, 0.5279], ["O", 0.0691, 0.0804, 0.8899], ["Hf", 0.5321, 0.4545, 0.8065], ["O", 0.3701, 0.8192, 0.8956], ["O", 0.746, 0.8353, 0.9113], ["Si", 0.9486, 0.3238, 0.5025], ["Si", 0.6953, 0.6927, 0.6656], ["O", 0.5859, 0.6278, 0.428], ["O", 0.124, 0.0918, 0.9735], ["O", 0.6662, 0.8053, 0.4652], ["Si", 0.7954, 0.9846, 0.5754], ["O", 0.3759, 0.8431, 0.7486], ["O", 0.4096, 0.4917, 0.6847], ["O", 0.4804, 0.6662, 0.4997], ["O", 0.7665, 0.2572, 0.7469], ["O", 0.5738, 0.4845, 0.7491], ["O", 0.9054, 0.9434, 0.8592], ["O", 0.7994, 0.6123, 0.9503], ["O", 0.2697, 0.7345, 0.5875], ["Si", 0.9756, 0.7732, 0.5499], ["Si", 0.5323, 0.5411, 0.7066], ["O", 0.1921, 0.1227, 0.7428], ["O", 0.1669, 0.6728, 0.8899], ["O", 0.6857, 0.1609, 0.4699], ["O", 0.2974, 0.0433, 0.92], ["O", 0.0231, 0.0493, 0.8002], ["Si", 0.9789, 0.3604, 0.9171], ["O", 0.2679, 0.1358, 0.5205], ["O", 0.0434, 0.4208, 0.5208], ["Si", 0.5817, 0.9509, 0.8076], ["O", 0.2614, 0.4922, 0.9414], ["O", 0.2502, 0.5221, 0.6211], ["O", 0.016, 0.1911, 0.5102], ["O", 0.1293, 0.0182, 0.4681], ["O", 0.6074, 0.2909, 0.5348], ["O", 0.9153, 0.3132, 0.9587], ["O", 0.8703, 0.4114, 0.7987], ["Si", 0.5333, 0.6233, 0.5438], ["O", 0.2722, 0.9712, 0.685], ["O", 0.1713, 0.5048, 0.6973], ["O", 0.5763, 0.6581, 0.9761], ["Si", 0.2562, 0.3519, 0.8402], ["Si", 0.9464, 0.7287, 0.6388], ["Hf", 0.2731, 0.9043, 0.5793], ["Si", 0.055, 0.6865, 0.7953], ["O", 0.1983, 0.706, 0.8038], ["O", 0.9697, 0.8681, 0.6536], ["O", 0.1646, 0.9145, 0.8451], ["O", 0.6769, 0.9228, 0.8426], ["O", 0.9608, 0.7479, 0.9144], ["O", 0.8935, 0.0463, 0.6073], ["O", 0.118, 0.3021, 0.9226], ["O", 0.963, 0.8693, 0.4549], ["Si", 0.1526, 0.0292, 0.7056], ["Si", 0.2831, 0.5905, 0.5778], ["O", 0.5831, 0.9397, 0.7035], ["O", 0.6133, 0.8344, 0.7727], ["O", 0.801, 0.6994, 0.6318], ["O", 0.0579, 0.0847, 0.6714], ["O", 0.1107, 0.6744, 0.974], ["Si", 0.0325, 0.5443, 0.71], ["Si", 0.8888, 0.3433, 0.7549], ["O", 0.9938, 0.6207, 0.835], ["O", 0.0841, 0.8634, 0.5309], ["O", 0.5282, 0.9915, 0.9176], ["O", 0.0052, 0.2527, 0.7607], ["O", 0.7611, 0.2146, 0.8249], ["Si", 0.5633, 0.8467, 0.6043], ["Hf", 0.4098, 0.8519, 0.6866], ["Si", 0.1515, 0.0325, 0.9283], ["O", 0.6251, 0.0652, 0.78], ["O", 0.6777, 0.4378, 0.8447], ["Si", 0.0121, 0.9991, 0.6329], ["O", 0.4303, 0.8188, 0.4377], ["O", 0.8943, 0.3292, 0.877], ["O", 0.0342, 0.6166, 0.7528], ["O", 0.5744, 0.765, 0.6472], ["Si", 0.8001, 0.354, 0.8395], ["O", 0.5678, 0.7506, 0.5673], ["Si", 0.4779, 0.7502, 0.765], ["Si", 0.8325, 0.75, 0.9393], ["O", 0.1746, 0.2501, 0.4551], ["O", 0.0113, 0.7161, 0.5945], ["Si", 0.6427, 0.1545, 0.5175], ["O", 0.3293, 0.28, 0.9662], ["Hf", 0.3122, 0.8073, 0.8383], ["O", 0.5183, 0.08, 0.5293], ["O", 0.3965, 0.3863, 0.4382], ["O", 0.1884, 0.2333, 0.8169], ["Si", 0.0849, 0.556, 0.5073], ["O", 0.3185, 0.317, 0.8837], ["O", 0.7411, 0.0773, 0.9015], ["O", 0.1294, 0.9841, 0.6038], ["O", 0.1951, 0.7786, 0.4669]]}, "definitions": "The barrier for holes is the channel's valence edge less the insulator's, and that for electrons is the insulator's conduction edge less the channel's. By our own rule, the glass's valence edge passes over one filled level for every 20 anions, which in oxides usually puts it 0.2 to 0.7 eV under the highest, and with nitrogen can put it further. Its conduction edge passes over up to as many empty levels that are spread over fewer than ten atoms.", "run_times": ["r²SCAN and HSE06 on the channel's crystal in our DFT code (8 atoms): 15 s on 16 vCPUs (AMD EPYC).", "melt, quench and vibrations of the glass with PET-MAD, 6 runs (114 atoms): 2,569 to 2,647 s each on 4 vCPUs (AMD EPYC).", "r²SCAN relaxation of the glass in our DFT code, 6 runs (114 atoms): 123 to 323 s each on 16 vCPUs (AMD EPYC, Intel Xeon).", "levels of the glass in our DFT code, once with HSE06 and twice with dielectric-dependent PBE0, 6 runs (114 atoms): 223 to 369 s each on 16 vCPUs (AMD EPYC, Intel Xeon).", "melt and quench of the insulator on the channel with PET-MAD, 10 runs (232 atoms): 702 to 1,213 s each on 16 vCPUs (Intel Xeon).", "r²SCAN relaxation of the stack in our DFT code, 10 runs (232 atoms): 145 to 321 s each on 16 vCPUs (AMD EPYC, Intel Xeon)."]}